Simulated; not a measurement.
{"title": "The residual resistivity of CoSi2 (fluorite) with Ag on sites of Co, 12.1 for each 100 of all its sites, which is 36% of its Co sites", "composition, at.%": {"Co": 21.3, "Si": 66.7, "Ag": 12.1}, "the perfect crystal": "CoSi2 (fluorite), Fm-3m (225)", "series": ["The residual resistivity of CoSi2 (fluorite) with Ag on sites of Co", "The residual resistivity of CoSi2 (fluorite) with defects, about 12 for each 100 of all the crystal's sites", "The residual resistivity of silicides with Ag on sites of the other element, about 12 for each 100 of all the crystal's sites"], "method": "The Kubo–Greenwood formula, summed by our own script on the levels and velocities of plane-wave PAW DFT in VASP 6.6.1, in r²SCAN, PBEsol and LDA, all on structures that PBEsol relaxed at 400 eV on 2×2×2 k-points. Each method has one self-consistent run on each cell, on 8 other inequivalent k-points, at 400 eV, with a Gaussian smearing of 0.1 eV and the PBE PAW datasets Si, Co and Ag. These cells have no spin, since PBEsol, begun with parallel moments, had kept none over 0.15 μB by the end of its relaxation, though its iterations can lose weak ones. A periodic cell conducts perfectly by itself, so each one's conductivity, as a mean over directions, was summed with an added scattering rate η of 0.1 to 0.5 eV (a Lorentzian's half width), and fitted to 1/(ρ + aη) + cη. The result is the cells' mean ρ, and the extrapolation is our own. The atoms are at rest, so it leaves out phonons, as well as grain boundaries, surfaces, spin–orbit coupling and localisation beyond the cell.", "structures found by": "Three supercells of different shapes each had 69 Co and 138 Si sites. In each, 25 random Co atoms were replaced by Ag. Each cell was shaken and relaxed on the learned potential PET-MAD, and PBEsol then relaxed its atoms and its cell. The disorder is frozen in, and wasn't annealed. We didn't calculate whether the crystal would hold so much, or would hold it in this form, so a real film may instead have other defects, clusters or a second phase.", "our tests": "We compared about 680 of our results with about 3 defects for each 100 sites, in PBEsol, with the dilute limit by another method and program, which they needn't match exactly. In hosts with ample carriers, about 530 defects with no spin gave a median of 0.99 times that limit, with four fifths between 0.78 and 1.22 times, and all between 0.3 and 2.5. Another 70 weak scatterers, whose limit is under 5 µΩ·cm, gave 0.8 to 2.3 times, and 34 that were run with spin 0.2 to 1.9. In semimetals and other hosts with few carriers, 46 gave 0.1 to 3.3 times. That leaves out the cases that we call unresolved and ten whose guests lay in another place, and no larger amount was compared. The functionals share these errors, so their spread is no bound on them.", "lab check": "This method narrowly passed its lab check on crystals. r²SCAN (or PBEsol, for three with moments) was off by a factor of 1.32 on average, where our limit for passing is 1.35, against the measured residual resistivities of 21 crystals with 2 to 26% of vacancies or solutes. It gave 0.6 to 1.3 times the measured value, but 3.5 times for one nitride whose perfect crystal is unstable. It put in the right order all ten pairs that differ only in amount, and whose measured values differ by over 20%. None had interstitials or exchanged atoms, and none was of NiAl, TiN, Ru, Mo, Rh or Ir.", "results": {"r²SCAN": {"the residual resistivity, in µΩ·cm": 42.8, "the same from each cell alone, µΩ·cm": [33.6, 51.1, 43.7], "the same from η of 0.2 to 0.6 eV, µΩ·cm": 48.4, "the same for the perfect crystal, which should give zero, µΩ·cm": 0.3, "states at the Fermi level, per eV and atom": 0.25, "the perfect crystal's states there": 0.31}, "PBEsol": {"the residual resistivity, in µΩ·cm": 41.0, "the same from each cell alone, µΩ·cm": [32.6, 49.5, 40.9], "the same from η of 0.2 to 0.6 eV, µΩ·cm": 46.0, "the same for the perfect crystal, which should give zero, µΩ·cm": 0.4, "states at the Fermi level, per eV and atom": 0.28, "the perfect crystal's states there": 0.34}, "LDA": {"the residual resistivity, in µΩ·cm": 40.4, "the same from each cell alone, µΩ·cm": [32.3, 48.8, 40.0], "the same from η of 0.2 to 0.6 eV, µΩ·cm": 45.2, "the same for the perfect crystal, which should give zero, µΩ·cm": 0.4, "states at the Fermi level, per eV and atom": 0.29, "the perfect crystal's states there": 0.34}}, "the methods' range, as % of their mean": 6, "the resistivity over the number of defects for each 100 of all the sites, µΩ·cm": {"r²SCAN": 3.5, "PBEsol": 3.4, "LDA": 3.3}, "each element's rough share of the states at the Fermi level within the atoms' spheres, in r²SCAN, %": {"Co": 50, "Si": 35, "Ag": 15}, "the relaxed cells, in PBEsol": {"density, g/cm³": 5.19, "the perfect crystal's density, g/cm³": 5.09, "swelling over the perfect crystal with as many sites, % by volume (unsure by 0.5 points or more)": 13.2, "the largest principal strain of any cell against the perfect crystal, at equal volumes, % (unsure by up to 2 points)": 2.1, "rms move of the atoms from their sites, Å": 0.23, "shortest and typical distance from an atom of the first element to the nearest of the second, Å": {"Ag–Ag": [3.49, 3.77], "Ag–Co": [3.64, 3.85], "Ag–Si": [2.45, 2.49], "Co–Co": [3.65, 3.78], "Co–Si": [2.23, 2.28], "Si–Si": [2.42, 2.55]}}, "the first cell": {"vectors, Å": [[5.57, -8.348, 8.116], [-11.231, -8.382, -2.681], [8.464, -8.37, -10.916]], "atoms, Å": [["Si", 1.48, -15.36, -9.55], ["Si", 4.4, -12.35, -6.61], ["Si", 4.16, -12.65, -9.74], ["Si", 7.27, -9.73, -6.7], ["Si", 7.19, -9.92, -9.58], ["Si", -1.15, -15.44, -9.43], ["Si", 1.59, -18.03, -6.89], ["Si", 4.26, -15.52, -4.01], ["Si", 4.21, -15.56, -6.76], ["Si", 6.77, -12.49, -4.02], ["Si", 7.05, -12.24, -6.8], ["Si", -1.15, -17.99, -6.89], ["Si", -1.29, -18.06, -9.51], ["Si", 1.5, -15.43, -6.96], ["Si", 4.26, -18.13, -4.09], ["Si", 6.87, -15.34, -1.42], ["Si", 6.85, -15.47, -3.98], ["Si", 9.87, -12.63, -1.45], ["Si", 10.1, -12.32, -4.19], ["Si", 1.58, -18.13, -4.19], ["Si", 6.86, -18.05, -1.44], ["Si", 3.97, -6.92, -6.92], ["Si", 9.5, -15.3, -1.45], ["Si", 1.35, -20.9, -1.62], ["Si", 1.56, -20.69, -4.26], ["Si", 4.31, -18.11, -1.46], ["Si", -1.11, -12.6, -9.5], ["Si", 1.25, -9.69, -6.77], ["Si", -1.16, -15.4, -6.85], ["Si", 1.4, -12.25, -4.07], ["Si", 1.25, -12.5, -6.72], ["Si", 4.25, -9.67, -4.14], ["Si", 4.32, -9.72, -6.73], ["Si", -4.17, -15.48, -6.77], ["Si", -3.92, -15.38, -9.38], ["Si", -1.17, -12.59, -6.77], ["Si", 1.52, -15.57, -4.05], ["Si", 4.22, -12.41, -1.51], ["Si", 4.31, -12.31, -4.05], ["Si", 6.74, -9.7, -1.45], ["Si", 6.97, -9.56, -4.15], ["Si", -1.12, -15.47, -4.26], ["Si", 1.38, -18.14, -1.49], ["Si", 4.03, -15.57, 1.25], ["Si", 4.23, -15.45, -1.46], ["Si", 6.9, -12.5, 1.1], ["Si", 6.8, -12.6, -1.43], ["Si", -1.09, -18.12, -1.55], ["Si", -1.04, -18.08, -4.22], ["Si", 1.43, -15.63, -1.37], ["Si", 7.01, -15.42, 1.13], ["Si", -6.94, -12.33, -6.62], ["Si", 9.83, -12.49, 0.97], ["Si", -4.31, -9.72, -6.65], ["Si", -4.37, -12.41, -6.57], ["Si", -1.64, -9.8, -4.12], ["Si", -1.38, -9.69, -6.71], ["Si", 1.52, -7.11, -4.32], ["Si", -1.45, -12.29, -3.99], ["Si", 1.64, -9.64, -1.42], ["Si", 1.53, -9.73, -4.23], ["Si", 4.28, -6.99, -1.28], ["Si", 4.16, -7.18, -4.19], ["Si", -4.34, -12.43, -3.91], ["Si", -1.45, -15.32, -1.13], ["Si", 1.23, -12.6, 1.54], ["Si", 1.57, -12.26, -1.54], ["Si", 4.15, -9.72, 1.26], ["Si", 4.19, -9.63, -1.44], ["Si", -4.3, -15.24, -1.27], ["Si", -4.45, -15.28, -4.06], ["Si", -1.72, -12.56, -1.33], ["Si", 1.2, -15.41, 1.44], ["Si", 3.81, -12.63, 4.05], ["Si", 4.12, -12.3, 1.23], ["Si", 7.01, -9.65, 4.0], ["Si", 6.76, -9.7, 1.19], ["Si", -1.47, -15.38, 1.39], ["Si", 7.05, -12.5, 3.78], ["Si", -7.03, -9.81, -3.95], ["Si", -1.31, -18.02, 1.47], ["Si", -4.35, -7.03, -4.02], ["Si", -4.29, -9.71, -3.99], ["Si", -1.63, -6.86, -1.32], ["Si", -1.78, -6.95, -4.05], ["Si", 1.41, -4.23, -1.1], ["Si", -4.27, -12.53, -1.3], ["Si", -1.7, -9.69, 1.28], ["Si", -1.75, -9.68, -1.4], ["Si", 1.39, -6.91, 1.27], ["Si", 1.33, -6.9, -1.19], ["Si", -6.86, -12.47, -1.32], ["Si", -6.93, -12.48, -3.91], ["Si", -4.32, -9.72, -1.34], ["Si", -1.54, -12.66, 1.43], ["Si", 1.28, -10.09, 4.06], ["Si", 1.59, -9.72, 1.3], ["Si", 4.34, -7.17, 4.01], ["Si", 4.3, -7.0, 1.29], ["Si", -4.13, -12.4, 1.3], ["Si", -1.39, -15.5, 3.99], ["Si", -4.32, -4.25, -1.36], ["Si", 1.21, -12.64, 4.09], ["Si", 4.21, -10.0, 6.97], ["Si", 4.2, -9.85, 3.79], ["Si", -4.19, -15.72, 4.06], ["Si", -4.12, -15.47, 1.3], ["Si", -1.41, -12.49, 3.99], ["Si", -9.58, -9.94, -4.01], ["Si", -6.95, -7.12, -1.26], ["Si", -7.0, -9.8, -1.29], ["Si", 4.11, -15.39, -9.69], ["Si", -4.35, -6.99, -1.39], ["Si", 7.13, -12.46, -9.53], ["Si", -1.64, -4.31, -1.27], ["Si", -9.68, -9.92, -1.22], ["Si", -4.25, -9.71, 1.34], ["Si", 6.93, -15.49, -6.63], ["Si", -1.53, -6.97, 1.2], ["Si", 9.92, -12.25, -6.76], ["Si", 1.28, -4.11, 1.39], ["Si", 1.54, -18.04, -9.55], ["Si", 4.3, -20.63, -6.9], ["Si", 6.97, -18.2, -4.09], ["Si", -1.57, -9.88, 4.21], ["Si", 9.64, -15.57, -4.04], ["Si", 1.33, -6.98, 4.2], ["Si", 1.52, -20.61, -6.86], ["Si", -6.94, -12.24, 1.4], ["Si", 4.28, -18.08, -6.9], ["Si", 7.05, -20.86, -4.07], ["Si", 4.24, -9.78, -9.63], ["Si", 9.6, -18.33, -4.02], ["Si", 12.98, -15.65, -1.63], ["Si", 4.47, -7.35, 6.79], ["Si", 4.3, -20.64, -4.19], ["Si", -1.26, -15.77, -12.32], ["Si", 1.41, -12.7, -9.63], ["Co", 0.11, -16.78, -10.85], ["Co", 2.77, -13.99, -10.95], ["Co", 5.59, -11.22, -10.84], ["Co", 0.15, -19.35, -8.19], ["Co", 2.92, -16.7, -8.24], ["Co", 8.5, -11.09, -8.12], ["Co", 2.95, -19.4, -5.55], ["Co", 5.6, -16.81, -5.4], ["Co", 5.64, -19.53, -2.73], ["Co", 8.3, -16.82, -2.72], ["Co", -2.64, -16.7, -8.08], ["Co", 0.14, -13.97, -8.13], ["Co", 0.24, -16.73, -5.53], ["Co", 5.72, -10.96, -5.41], ["Co", 0.12, -19.53, -2.93], ["Co", 2.85, -16.85, -2.72], ["Co", 5.47, -13.96, -2.76], ["Co", 5.53, -16.74, -0.05], ["Co", 8.25, -13.87, -0.15], ["Co", -0.06, -11.05, -5.38], ["Co", 2.83, -8.42, -5.63], ["Co", 2.9, -10.96, -2.83], ["Co", 5.55, -8.27, -2.77], ["Co", -0.01, -16.79, -0.01], ["Co", 5.5, -11.08, -0.12], ["Co", -5.64, -11.08, -5.27], ["Co", -2.91, -8.38, -5.42], ["Co", -5.62, -13.93, -2.65], ["Co", -2.93, -11.12, -2.68], ["Co", -2.89, -13.96, 0.07], ["Co", 2.83, -8.26, -0.01], ["Co", -2.82, -16.84, 2.69], ["Co", -0.14, -14.0, 2.73], ["Co", 2.71, -11.2, 2.64], ["Co", 5.61, -8.4, 2.62], ["Co", -8.37, -11.28, -2.58], ["Co", -5.69, -8.41, -2.68], ["Co", -3.0, -5.6, -2.68], ["Co", -5.57, -11.11, 0.04], ["Co", -2.93, -8.29, -0.05], ["Co", -0.12, -5.55, 0.07], ["Co", -2.79, -11.09, 2.66], ["Co", -0.13, -11.22, 5.44], ["Co", 0.2, -0.39, -0.04], ["Ag", 5.61, -13.94, -8.1], ["Ag", 8.37, -13.8, -5.35], ["Ag", 11.42, -14.11, -2.88], ["Ag", -2.58, -14.01, -11.04], ["Ag", 2.81, -11.2, -8.13], ["Ag", 5.73, -8.24, -8.21], ["Ag", 2.83, -13.9, -5.35], ["Ag", 8.44, -11.04, -2.75], ["Ag", -5.67, -13.92, -8.16], ["Ag", -2.79, -11.26, -8.13], ["Ag", -2.77, -13.94, -5.38], ["Ag", -2.77, -16.7, -2.82], ["Ag", 0.03, -13.92, -2.68], ["Ag", 2.69, -13.91, -0.08], ["Ag", 5.43, -14.01, 2.59], ["Ag", 8.51, -11.0, 2.46], ["Ag", -0.06, -8.31, -2.75], ["Ag", 2.81, -5.58, -2.76], ["Ag", -0.07, -11.08, -0.08], ["Ag", 5.57, -11.31, 5.33], ["Ag", -5.58, -13.95, 2.78], ["Ag", -0.06, -8.41, 2.71], ["Ag", 2.84, -5.53, 2.83], ["Ag", -2.92, -13.99, 5.39], ["Ag", 2.76, -8.62, 5.46]]}, "run_times": ["relaxations with the learned potential PET-MAD, and not DFT, 4 runs (207 atoms): 48 to 836 s each on 4 vCPUs (AMD EPYC, Intel Xeon).", "PBEsol test for moments, in VASP, 4 runs (207 atoms): 1,246 to 2,732 s each on 32 vCPUs (AMD EPYC).", "PBEsol relaxation, in VASP, 9 runs (207 atoms): 641 to 6,679 s each on 32 vCPUs (AMD EPYC, Intel Xeon).", "r²SCAN single point with optical matrix elements, in VASP, 6 runs (207 atoms): 1,661 to 6,139 s each on 32 vCPUs (AMD EPYC, Intel Xeon).", "PBEsol single point with optical matrix elements, in VASP, 6 runs (207 atoms): 1,045 to 2,908 s each on 32 vCPUs (AMD EPYC, Intel Xeon).", "LDA single point with optical matrix elements, in VASP, 6 runs (207 atoms): 1,240 to 3,714 s each on 32 vCPUs (AMD EPYC, Intel Xeon)."]}